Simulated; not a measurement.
{"formula": "BiSbSe3", "space_group": "Pnma", "property": "point defect", "of": {"defect": "Sn on Sb's site"}, "method": {"name": "DD-RSH-CAM supercell at one k-point, with the atoms held where r²SCAN+rVV10 left them after a search in PBEsol, and corrected for its size", "program": "VASP 6.6.1, with our DFT code for the band gap and the permittivities, and pydefect 0.10.1 for the correction", "known_error": "Seventeen donors' levels were 0.19 eV from measured ones on average, but the six deeper than 0.1 eV were 0.4 off and the worst 1.7."}, "notes": ["Charges from +1 to −1 were calculated, in a supercell of 60 atoms whose images lie 11.6 Å apart. There, at one mean-value k-point, away from Γ, VASP relaxed nine defect structures with PBEsol, and then, with r²SCAN+rVV10, the best at each charge that the defect held. A relaxation stops, often at its first step in the second functional, once it is predicted to gain under 4 meV more in the first or 8 meV in the second, and that gain is counted. One that runs out of steps may have up to 50 meV left. The size correction (after Kumagai and Oba) uses a static permittivity of 16 to 128 by axis.", "Only the nearest neighbours are listed, so longer bonds may be left out.", "The remaining notes are on the crystal's structure and ground state.", "The ground state's band edges weren't searched for again with spin–orbit coupling, so its gap with that may be too wide. The ground state's two gaps alone don't show whether spin–orbit coupling has inverted the bands.", "Without spin–orbit coupling, the gap in r²SCAN+rVV10 of a compound of Pb, Bi or Po can be far wider than the real one, as it is in PbTe and Bi₂Te₃.", "With spin–orbit coupling a gap in r²SCAN+rVV10 is usually too narrow, unless the bands are inverted, so it needn't be nearer the real one than the gap without."], "structure": {"cell": {"a": 11.902, "b": 4.065, "c": 11.578}, "sites": [["Bi", "4c", 0.0098, 0.25, 0.1671], ["Sb", "4c", 0.3517, 0.25, 0.9546], ["Se", "4c", 0.0543, 0.25, 0.6293], ["Se", "4c", 0.2105, 0.25, 0.3049], ["Se", "4c", 0.3728, 0.25, 0.5556]], "relaxed_in": "r²SCAN+rVV10", "starting_structure": "a calculated one from the Materials Project"}, "values": {"host_band_gap_eV": 1.27, "stable_charges": [1, -1], "transition_levels": [{"charges": "+1/-1", "above_valence_band_eV": 0.57, "below_conduction_band_eV": 0.7}]}, "ground_state": {"method": "r²SCAN+rVV10", "program": "our DFT code", "energy_above_hull_meV_per_atom": 5, "magnetic_order": "none"}, "notes_on_the_results": {"notes": ["VASP then ran DD-RSH-CAM on three of the defect's structures and on the perfect cell, with the atoms held. Those are the states that were stable in r²SCAN or might become so, and the hybrid hasn't tested any other charge. The valence-band top is the perfect cell's highest level, moved by r²SCAN's step from its k-point to the true top, and the gap of 1.3 eV is DD-RSH-CAM's by our DFT code. These values leave out spin–orbit coupling, which narrows the ground state's gap by 0.29 eV. DD-RSH-CAM's share of exact exchange falls from 100% at short range to 7% at long range, which is the inverse of the crystal's electronic permittivity, and is half way between at 0.4 Å.", "As the Fermi level rises through the gap, the defect's charge goes from +1 to −1. (+1/−1) lies 0.57 eV above the valence-band top and 0.70 eV below the conduction-band bottom. It takes more than one electron at once (negative U), and there the charge 0 lies 0.10 eV higher.", "Counting from the valence-band top, the study from r²SCAN+rVV10's energies, in HSE06's gap of 1.3 eV, has (+1/−1) at 0.54 eV. That puts (+1/−1) 0.79 eV below HSE06's conduction-band bottom.", "At a charge of −1, it has 5 Se at 2.76 to 3.13 Å, where Sb had 5 Se at 2.60 to 3.08 Å. At a charge of +1, it has 5 Se at 2.55 to 2.80 Å, where Sb had 5 Se at 2.60 to 3.08 Å, and lies 0.5 Å off the site."]}, "run_times": {"this_property": ["Our DFT code, r²SCAN DFPT permittivity and Born charges with their ground state (20 atoms, 40 k-points, further k-points of its own for the field's response): 8 s on one H100 GPU.", "Our DFT code, RPA@r²SCAN dielectric matrix at one q-point with its ground state (20 atoms, 2 k-points, 2,337 empty bands, 100 eV screening cutoff): 74 s on 16 vCPUs (AMD EPYC).", "Our DFT code, DD-RSH-CAM single point (20 atoms, 32 k-points): 4.2 min on 32 vCPUs (AMD EPYC).", "Our DFT code, DD-RSH-CAM's screened stand-in single point with band energies (20 atoms, 32 k-points, bands at 3 k-points): 5.6 min on 32 vCPUs (AMD EPYC).", "Our DFT code, r²SCAN single point (20 atoms, 20 k-points): 20 s on 4 vCPUs (Intel Xeon 6975P-C).", "Our DFT code, r²SCAN single point (20 atoms, 84 k-points): 15 s on 16 vCPUs (AMD EPYC).", "Our DFT code, r²SCAN single point with band energies, 3 runs (20 atoms, 20 k-points): from 13 s (bands at 22 k-points) to 21 s (bands at 54 k-points) on 16 vCPUs (AMD EPYC), summing to 50 s.", "Our DFT code, r²SCAN single point with band energies, 3 runs (20 atoms): from 18 s (20 k-points, bands at 10 k-points) to 28 s (32 k-points, bands at 4 k-points) on 4 vCPUs, summing to 72 s.", "Our DFT code, HSE06 single point with band energies (20 atoms, 32 k-points, bands at 3 k-points): 4.4 min on 32 vCPUs (AMD EPYC).", "Our DFT code, r²SCAN DFPT Γ-point phonons, permittivity and Born charges with their ground state (20 atoms, 40 k-points, further k-points of its own for the field's response): 49 min on 4 vCPUs (AMD EPYC 7R43).", "pydefect, finite-size charge corrections, 10 runs: 2 to 4 s each on 4 vCPUs (AMD EPYC), summing to 32 s.", "Its runs, timed or not, include those on the perfect crystal, and the semilocal search for the defect's structures."]}}